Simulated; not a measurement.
{"formula": "TlAsTeO6", "space_group": "P312", "property": "spin–orbit splittings at the band edges", "method": {"name": "r²SCAN with spin–orbit coupling", "program": "dft", "known_error": "In our tests on 11 semiconductors with no atom heavier than tellurium, r²SCAN's split-off energies were typically 5% under the measured ones (in Carrier and Wei, arXiv:cond-mat/0403409), while its gaps are usually too narrow, and its spin splittings have had only one test against measurement (Sakano et al., arXiv:1205.3005)."}, "notes": ["The bands, and so the gap, were made self-consistent with spin–orbit coupling, with no atom moved.", "Coordinates of k are in the reciprocal axes of the conventional cell.", "The remaining notes are on the crystal's structure and ground state.", "The gap in r²SCAN is typically 20 to 30% too narrow, by our tests."], "structure": {"cell": {"a": 5.027, "c": 6.372}, "sites": [["Tl", "1a", 0, 0, 0], ["As", "1d", "1/3", "2/3", 0.5], ["Te", "1f", "2/3", "1/3", 0.5], ["O", "6l", 0.0132, 0.3887, 0.6669]], "relaxed_in": "r²SCAN", "starting_structure": "a calculated one from the Alexandria database"}, "values": {"r²SCAN_gap_without_the_coupling_eV": 2.52, "r²SCAN_gap_with_the_coupling_eV": 2.49, "valence_top_at": "near k = (0.67, −0.33, 0.19)", "conduction_bottom_at": "A", "valence_spin_splitting_meV": 0, "conduction_spin_splitting_meV": 0, "conduction_spin_splitting_coefficient_α_eV_Å": "under 0.05"}, "ground_state": {"method": "r²SCAN", "program": "dft", "energy_above_hull_meV_per_atom": 0, "magnetic_order": "none"}, "notes_on_the_results": {"notes": ["Without the coupling, neither edge is a threefold level that lies clear of the other bands, so no split-off energy is given.", "Spins at the valence edge: the band's two branches lie within 1 meV of each other. The edge is a valley away from the k-points at which time reversal makes them meet, so it has no linear coefficient.", "Spins at the conduction edge: the band's two branches lie within 1 meV of each other. Near A they have no splitting that is linear in k, or one with a coefficient under 0.05 eV Å. The fit gives about 0.013, which is too small to be resolved here."]}, "run_times": {"this_property": ["r²SCAN+SOC single point with band energies (9 atoms, 81 k-points, with a search for the band edges over many further k-points): 23 s on 16 vCPUs (Intel Xeon)."]}}